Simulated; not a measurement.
{"formula": "LiTlSnBr6", "space_group": "P-31c", "property": "effective masses", "method": {"name": "r²SCAN+rVV10 without spin–orbit coupling or phonons, as the bare bands' conductivity masses, averaged over each edge's carriers at 300 K", "program": "The DFT code and BoltzTraP2 26.3.1", "known_error": "In our tests against HSE06 with spin–orbit coupling, r²SCAN's mean masses were 8% off for the electrons of 12 semiconductors and 13% off for the holes of nine, which were mostly too light."}, "notes": ["A carrier's mass is the harmonic mean over directions.", "The distance to the next band is the least at one k-point, among the states within 0.1 eV of the edge.", "Spin–orbit coupling on its heavy atoms can change the masses markedly.", "Coordinates of k are in the reciprocal axes of the conventional cell.", "The remaining notes are on the crystal's structure and ground state.", "Without spin–orbit coupling, the gap in r²SCAN+rVV10 of a halide of Tl or Pb is typically about 10% too narrow."], "values": {"electron_mass_mₑ": 1.3, "electron_masses_by_direction_mₑ": {"in the ab plane": 1.6, "along c": 0.99}, "electron_density_of_states_mass_mₑ": 1.3, "effective_density_of_conduction_states_at_300_K_per_cm3": 3.7e+19, "conduction_bottom_at": "Γ", "distance_to_the_next_conduction_band_eV": 0.11, "hole_mass_mₑ": 0.81, "hole_masses_by_direction_mₑ": {"in the ab plane": 1.1, "along c": 0.51}, "hole_density_of_states_mass_mₑ": 1.3, "effective_density_of_valence_states_at_300_K_per_cm3": 3.8e+19, "valence_top_at": "near k = (0.33, 0.33, 0.33)", "distance_to_the_next_valence_band_eV": 0.5}, "structure": {"cell": {"a": 6.912, "c": 14.061}, "sites": [["Li", "2c", "1/3", "2/3", 0.25], ["Tl", "2b", 0, 0, 0], ["Sn", "2d", "2/3", "1/3", 0.25], ["Br", "12i", 0.0095, 0.3739, 0.6415]], "relaxed_in": "r²SCAN+rVV10", "starting_structure": "a calculated one from the Alexandria database"}, "ground_state": {"method": "r²SCAN+rVV10", "program": "dft", "energy_above_hull_meV_per_atom": 51, "magnetic_order": "none"}, "run_times": {"this_property": ["r²SCAN+rVV10 single point with band energies, 6 runs (18 atoms, 32 k-points): from 8 s (bands at 17 k-points) to 47 s (bands at 320 k-points) on 16 vCPUs (Intel Xeon), summing to 2.7 min.", "BoltzTraP2, band interpolation and Boltzmann transport (18 atoms, 4 bands, 430 irreducible k-points): 9 s on 4 vCPUs (AMD EPYC).", "Together these used 43 vCPU-minutes."]}}